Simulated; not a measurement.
{"subject": "Diffusion of one Ir adatom on Ru(0001) under 3% of biaxial compression", "series": ["Adatoms on Ru(0001) under 3% of biaxial compression, in which the adatom changes", "Ir adatoms on Ru(0001), under strain, in which the biaxial strain changes"], "substrate": "The cell has Ru₆₄ and one adatom, in 10.46 × 10.46 Å at 60°, and is 21.9 Å high. It was cut from the hcp crystal (a = 2.697 Å in r²SCAN+rVV10, and r²SCAN+rVV10's c/a of 1.577), with close-packed rows along x, and its lowest 32 atoms are held. The clean slab was relaxed in each semilocal method, also from one random shake, which found nothing lower by over 0.02 eV. No other reconstruction was tried, whatever the real face does.", "method": {"r²SCAN+rVV10": "Plane-wave PAW in the DFT code, with a cutoff of 570 eV (the middle of a smooth one), 3 × 3 k-points centred on Γ, Gaussian smearing of 0.15 eV extrapolated to zero, and a dipole correction. Spin is collinear, with a free moment. Each site and saddle is converged to 0.03 eV/Å on DFT's own forces, and each saddle's DFT curvature along its path is negative or nearly zero, unless a doubt says otherwise. Forces had an SCF tolerance of 1e-6 eV an atom, which is looser than the default. Each energy had the default, and the program's search for lower electronic states.", "PBEsol": "Converged in the same way at its own lattice constant (-0.2%), with a cutoff of 420 eV. Its points began at r²SCAN+rVV10's, and it had no search of its own for other sites or paths.", "RPBE": "Converged in the same way at its own lattice constant (+1.4%), with a cutoff of 420 eV. Its points began at r²SCAN+rVV10's, and it had no search of its own for other sites or paths.", "search": "The learned potential PET-MAD-S v1.6.0, corrected to this case's 13 r²SCAN+rVV10 points, proposed the structures. From 6 unlike places it found 2 sites and traced 2 paths between sites, and 1 exchange with one surface atom, of which DFT followed the lowest if it came within about 0.6 eV of the hops. Every energy here is DFT's, but which sites a saddle joins, and the stability of each point in other directions, rest on that corrected potential. An exchange that DFT didn't follow can still end far below the adatom's lowest site.", "left_out": "The energies have no zero-point or thermal part, and no spin–orbit coupling. The cell is neutral, and the surface has no defects but those named."}, "known_errors": ["No measurement on a strained, capped, alloyed or partly covered metal was compared. Against 87 measured barriers on flat faces, mostly of metals, r²SCAN+rVV10's median error is 26% (0.08 eV), more often too high than too low, which misses our mark of 20%. Between cases that share an adatom or a substrate and differ by over 0.1 eV, it has the right order in 169 of 186 pairs, with a mean error of 47% of the mean difference. The measurements have errors too, and those of different laboratories sometimes differ severalfold. On the 67 that all three have, the median errors are 25% in r²SCAN+rVV10, 26% in PBEsol and 19% in RPBE.", "Against 26 measured adsorption energies of metal atoms, nearly all on metals, r²SCAN+rVV10's median error is 26% (0.53 eV; always guessing the measured median gives 15%), and it binds too strongly in 21. That misses our mark of 10%.", "A harder search from other starts, begun on another potential, was made for 24 random cases of this sort. It changed none of 31 barriers by over 0.03 eV, and 2 more had a value in only one of the searches. Rearranged structures are only met by chance, and it met one over 0.1 eV below the usual search's lowest in 1 of those cases. In one its lowest site was 1.6 eV (20%) higher.", "In 15 random cases on flat metals, two more layers with a finer k-mesh and more vacuum changed barriers by a mean of 0.01 eV (2% of their mean size) and at most 0.03 eV, and adsorption energies by a mean of 0.04 eV (1% or less of their mean size) and at most 0.14 eV. In 1 case the larger cell gave no barrier. In one more the two cells' lowest sites were unlike structures, 2.8 eV apart.", "In 11 random cases on flat metals, a wider cell changed barriers by a mean of 0.01 eV (3% of their mean size) and at most 0.07 eV, and adsorption energies by a mean of 0.04 eV (1% of their mean size) and at most 0.11 eV. In one more the two cells' lowest sites were unlike structures, 1.1 eV apart."], "meanings": "An adsorption energy is from the clean slab and the free atom, and is negative where the atom binds. A barrier for hopping is the highest saddle on the lowest route that was found from the adatom's lowest site to a copy of it, less that site's energy. A structure counts as rearranged, and not as a site, if an atom of the slab has left its place, or if the adatom lies over 2 Å below where it would touch the slab from above (by covalent radii).", "energies_eV": {"barrier for hopping, in the easiest direction": {"r²SCAN+rVV10": 0.397, "PBEsol": 0.397, "RPBE": 0.37}, "adsorption energy": {"r²SCAN+rVV10": -5.841, "PBEsol": -6.588, "RPBE": -5.183}}, "agreement_between_methods": ["The barrier for hopping spans 0.027 eV among these 3 methods, or 7% of their mean size.", "The adsorption energy spans 1.405 eV among these 3 methods, or 24% of their mean size.", "They agree on the sign of each energy that more than one of them gives."], "rates_per_second": {"about": "At 25, 100, 250 and 400 °C, for crossing one copy of that saddle from the site that its barrier counts from, by transition-state theory with no tunnelling or recrossing. Every method takes r²SCAN+rVV10's prefactors, which treat the adatom alone, on a held slab, as a quantum harmonic oscillator. The prefactors haven't been checked against measurements, and an error of 0.1 eV in a barrier changes a rate 49-fold at 25 °C and 5.6-fold at 400 °C.", "hopping, in the easiest direction": {"prefactor": "2.4e12, 2.4e12, 2.4e12, 2.4e12 (from vibrations of 2.5, 2.5 and 5.0 THz at the site, and 2.6 and 5.0 THz across the saddle)", "r²SCAN+rVV10": "4.7e5, 1.1e7, 3.6e8, 2.6e9", "PBEsol": "4.7e5, 1.1e7, 3.6e8, 2.6e9", "RPBE": "1.4e6, 2.4e7, 6.6e8, 4.1e9", "fastest_over_slowest": "2.9, 2.3, 1.8, 1.6"}}, "routes_in_r²SCAN+rVV10": {"barrier for hopping, in the easiest direction": "Routes of this height span the whole plane. On the corrected potential one of them has 2 moves, of 1.5 and 1.5 Å, and advances by (-1.3, -2.3) Å."}, "sites_and_saddles_in_r²SCAN+rVV10": {"lowest site": {"place": "an hcp hollow (above an atom of the second layer)", "nearest_neighbours_A": "3 Ru at 2.42", "height_over_the_clean_slab's_outermost_atom_A": 1.88, "most_displaced_atom_of_the_slab": "Ru, by 0.13 Å", "adatom's_Bader_charge_e": -0.32, "adatom's_Hirshfeld_moment_muB": 0.0, "change_in_the_work_function_eV": -0.45, "atoms_around_the_adatom_A": "Ir 0.00 0.00 0.00; Ru -1.40 -0.80 -1.80; Ru 1.39 -0.80 -1.80; Ru 0.00 1.61 -1.80; Ru 0.00 -3.03 -1.88; Ru 2.63 1.52 -1.88; Ru -2.63 1.52 -1.88; Ru 0.00 0.00 -4.00"}, "saddle of the hop": {"energy_over_the_lowest_site_eV": 0.397, "place": "0.2 Å from a bridge", "nearest_neighbours_A": "2 Ru at 2.38, 1 Ru at 2.78", "height_over_the_clean_slab's_outermost_atom_A": 1.96, "most_displaced_atom_of_the_slab": "Ru, by 0.10 Å", "adatom's_Bader_charge_e": -0.31, "adatom's_Hirshfeld_moment_muB": 0.83, "cell's_moment_muB": 1.39, "change_in_the_work_function_eV": -0.44, "adatom's_rough_share_of_the_motion_along_the_path": 0.93, "atoms_around_the_adatom_A": "Ir 0.00 0.00 0.00; Ru 1.39 0.17 -1.92; Ru -1.40 0.17 -1.92; Ru 0.00 -2.06 -1.87; Ru 0.00 2.44 -1.92; Ru 2.63 -2.09 -1.96; Ru -2.63 -2.09 -1.96; Ru 2.63 2.47 -1.97; Ru -2.63 2.47 -1.97; Ru 0.00 0.95 -4.09"}, "other site 1": {"energy_over_the_lowest_site_eV": 0.282, "place": "an fcc hollow (above no atom of the second layer)", "nearest_neighbours_A": "3 Ru at 2.44", "height_over_the_clean_slab's_outermost_atom_A": 1.98, "most_displaced_atom_of_the_slab": "Ru, by 0.12 Å", "adatom's_Bader_charge_e": -0.3, "adatom's_Hirshfeld_moment_muB": 0.63, "cell's_moment_muB": 1.09, "change_in_the_work_function_eV": -0.44, "atoms_around_the_adatom_A": "Ir 0.00 0.00 0.00; Ru -1.36 0.78 -1.87; Ru 0.00 -1.57 -1.87; Ru 1.36 0.78 -1.87; Ru 0.00 3.03 -1.97; Ru -2.62 -1.52 -1.97; Ru 2.62 -1.52 -1.97"}}, "clean_surface": {"work_function_eV": {"r²SCAN+rVV10": 5.3, "PBEsol": 5.3, "RPBE": 4.97}, "top_layer's_d_band_centre_from_the_Fermi_level_eV": {"r²SCAN+rVV10": {"Ru": -1.7}}}, "free_atom": {"moment_muB": {"r²SCAN+rVV10": 3.0, "PBEsol": 3.0, "RPBE": 3.0}}, "run_times": ["r²SCAN+rVV10 relaxation of a bulk metal in the DFT code (2 atoms): 12 s on 8 vCPUs (AMD EPYC).", "r²SCAN+rVV10 relaxation of a clean slab (64 atoms): 314 s on 16 vCPUs (AMD EPYC).", "search for sites and paths on the learned potential PET-MAD-S v1.6.0 (65 atoms): 200 s on 8 vCPUs (AMD EPYC).", "r²SCAN+rVV10 single points that steer the search in the DFT code, 2 runs (65 atoms): 230 to 492 s each on 16 vCPUs (AMD EPYC, Intel Xeon).", "search for sites and paths on the learned potential PET-MAD-S v1.6.0, corrected to the DFT points so far, 3 runs (65 atoms): 101 to 151 s each on 8 vCPUs (AMD EPYC, Intel Xeon).", "r²SCAN+rVV10 points that settle a minimum, and its search for lower states, in the DFT code, 2 runs (65 atoms): 2,088 to 2,592 s each on 16 vCPUs (Intel Xeon).", "r²SCAN+rVV10 points that settle a saddle, and its search for lower states, in the DFT code (65 atoms): 875 s on 16 vCPUs (AMD EPYC).", "r²SCAN+rVV10 single point of a clean slab, with the search for lower states, in the DFT code (64 atoms): 1,148 s on 16 vCPUs (Intel Xeon).", "r²SCAN+rVV10 states of a free atom in the DFT code (1 atoms): 242 s on 8 vCPUs (AMD EPYC).", "r²SCAN+rVV10 single points for the adatom's vibrations in the DFT code, 2 runs (65 atoms): 341 to 777 s each on 16 vCPUs (Intel Xeon).", "PBEsol relaxation of a bulk metal in the DFT code (2 atoms): 8 s on 8 vCPUs (AMD EPYC).", "PBEsol relaxation of a clean slab, 2 runs (64 atoms): 22 to 298 s each on 16 vCPUs (AMD EPYC).", "PBEsol single point of a clean slab, with the search for lower states, in the DFT code (64 atoms): 291 s on 16 vCPUs (AMD EPYC).", "PBEsol states of a free atom in the DFT code (1 atoms): 30 s on 8 vCPUs (AMD EPYC).", "PBEsol points that settle a minimum, and its search for lower states, in the DFT code, 2 runs (65 atoms): 305 to 460 s each on 16 vCPUs (AMD EPYC, Intel Xeon).", "PBEsol points that settle a saddle, and its search for lower states, in the DFT code (65 atoms): 666 s on 16 vCPUs (Intel Xeon).", "RPBE relaxation of a bulk metal in the DFT code (2 atoms): 8 s on 8 vCPUs (AMD EPYC).", "RPBE relaxation of a clean slab, 2 runs (64 atoms): 23 to 290 s each on 16 vCPUs (AMD EPYC).", "RPBE single point of a clean slab, with the search for lower states, in the DFT code (64 atoms): 247 s on 16 vCPUs (AMD EPYC).", "RPBE states of a free atom in the DFT code (1 atoms): 49 s on 8 vCPUs (AMD EPYC).", "RPBE points that settle a minimum, and its search for lower states, in the DFT code, 2 runs (65 atoms): 337 to 405 s each on 16 vCPUs (AMD EPYC, Intel Xeon).", "RPBE points that settle a saddle, and its search for lower states, in the DFT code (65 atoms): 472 s on 16 vCPUs (Intel Xeon)."]}